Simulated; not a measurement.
{"formula": "ErBi", "space_group": "Fm-3m", "property": "plasma frequency and Fermi velocity", "method": {"name": "r²SCAN+rVV10", "program": "Our DFT code and BoltzTraP2 26.3.1", "known_error": "In our tests on 28 metals, its plasma frequencies missed the measured ones by 13% in the median and were mostly too high, most of all in the magnets Fe and FeSn, at 1.7 and 2.6 times the measured."}, "notes": ["BoltzTraP2 interpolated the bands from 120 irreducible k-points. The sums over the Fermi surface are at 300 K, without spin–orbit coupling. The plasma frequency is Drude's, unscreened. All electrons are taken to have one mean free path λ, which isn't calculated. Correlations that make electrons heavier are left out.", "The remaining notes are on the crystal's structure and ground state.", "Er is calculated as trivalent, with its 4f electrons held in the core, so their moment and levels are left out. Its PAW file is pslibrary's, regenerated with an added f projector that was set by agreement with VASP.", "The ground state's values with spin–orbit coupling are our DFT code's without it, plus the changes that VASP finds in r²SCAN, since our DFT code can't add it with our PAW files that hold 4f electrons in the core."], "structure": {"cell": {"a": 6.218}, "sites": [["Er", "4a", 0, 0, 0], ["Bi", "4b", 0.5, 0.5, 0.5]], "relaxed_in": "r²SCAN+rVV10", "starting_structure": "a measured one from the Crystallography Open Database"}, "values": {"plasma_frequency_eV": 2.39, "rms_fermi_velocity_1e5_m_per_s": 7.57, "resistivity_times_mean_free_path_1e-16_ohm_m2": 66.8}, "ground_state": {"method": "r²SCAN+rVV10", "program": "our DFT code", "energy_above_hull_meV_per_atom": 0, "magnetic_order_without_4f_moments": "none"}, "notes_on_the_results": {"notes": ["On their own k-mesh, these sums have 0.11 states per eV and atom at the Fermi level."]}, "run_times": {"this_property": ["Our DFT code, r²SCAN+rVV10 single point with band energies, 3 runs (2 atoms, 9×9×9 k-mesh): from 7 s (bands at 56 k-points) to 8 s (bands at 320 k-points) on 4 vCPUs (AMD EPYC), summing to 23 s.", "BoltzTraP2, band interpolation and Boltzmann transport, 2 runs (2 atoms, 4 bands): 9 s (120 irreducible k-points) and 10 s (56 irreducible k-points) on 4 vCPUs (AMD EPYC).", "Together these used 2.8 vCPU-minutes."]}}